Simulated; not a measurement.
{"formula": "KTlSiS3", "space_group": "C2/m", "property": "refractive index and optical absorption", "method": {"name": "r²SCAN+rVV10 by independent particles, moved to HSE06's gap, without excitons, local fields, phonons or spin–orbit coupling", "program": "dft", "known_error": "In our tests on 54 crystals with direct gaps over 1.2 eV, it missed the refractive index measured below the gap by 3% on average, while Abbe numbers were about a quarter too high, and absorption near the edge was often only half the measured."}, "notes": ["If p, d or f levels of Tl form a band edge, spin–orbit coupling mixes them, which can brighten a weak or forbidden transition, though not one that parity forbids, and can shrink the spread between polarisations.", "The onsets share the error of HSE06's gap. In our tests on 150 semiconductors to which it gave 1 to 4 eV, HSE06 missed the measured gap by 0.3 eV on average, and was up to about 1 eV too narrow in ionic ones.", "Coordinates of k are in the reciprocal axes of the conventional cell.", "The remaining notes are on the crystal's structure and ground state.", "The gap in r²SCAN+rVV10 is typically 20 to 30% too narrow, by our tests."], "caution": "Some of these results are doubtful; see the notes after them.", "structure": {"cell": {"a": 12.578, "b": 6.612, "c": 9.119, "beta": 123.17}, "sites": [["K", "4i", 0.1998, 0, 0.8186], ["Tl", "4i", 0.3989, 0, 0.607], ["Si", "4i", 0.1124, 0, 0.1798], ["S", "4g", 0, 0.2444, 0], ["S", "4i", 0.1062, 0, 0.4034], ["S", "4i", 0.2948, 0, 0.2269]], "relaxed_in": "r²SCAN+rVV10", "starting_structure": "a calculated one from the Open Quantum Materials Database"}, "values": {"refractive_index_at_long_wavelengths": 2.23, "electronic_permittivity": 4.99, "refractive_index_at_589_nm": 2.35, "refractive_index_at_589_nm_by_polarisation": {"at 20° from a": 2.27, "along b": 2.32, "at 53° from c": 2.46}, "birefringence_at_long_wavelengths": 0.15, "birefringence_at_589_nm": 0.189, "abbe_number": 13, "onset_of_direct_absorption_at_1_per_μm_eV": 3.51, "onset_above_band_gap_eV": 0.57, "onset_of_direct_absorption_at_10_per_μm_eV": 3.73, "direct_absorption_at_589_nm_per_μm": 0, "efficiency_of_an_ideal_solar_cell_0.5_μm_thick_by_direct_absorption_percent": 1.2}, "ground_state": {"method": "r²SCAN+rVV10", "program": "dft", "energy_above_hull_meV_per_atom": 0, "magnetic_order": "none"}, "notes_on_the_results": {"notes": ["Every transition is moved up by 0.44 eV, which makes the least direct gap 3.34 eV, as in HSE06. The band gap in HSE06 is 2.95 eV, and without phonons nothing is absorbed between the two.", "The transition across r²SCAN+rVV10's least direct gap, at the zone-boundary point k = (0.5, 0.5, 0), is forbidden or nearly so: its Kane energy 2|p|²/m is under 0.01 eV. The first transition at that point whose mean Kane energy is 1 eV or more lies 0.40 eV higher.", "Some polarisation reaches 1 per μm at 3.39 eV, and at 3.57 eV all of them do, a spread of 0.18 eV. The first polarisation lies along b and the last at 18° from a, 90° apart.", "Up to 10 eV, the mean ε₂, smoothed by 0.1 eV, has peaks of 5.3 at 4.3 eV and 7.5 at 7.8 eV.", "Sunlight (AM1.5G) offers 2.2 mA/cm² above the band gap of 2.95 eV, of which a film 500 nm thick on a mirror, with no reflection at its front, absorbs 0.5 by direct transitions. With only the radiative loss of a perfect absorber with that gap, a film's efficiency would be 1.2%. With so indirect a gap a real film also absorbs with a phonon's help, as silicon does, and could be far more efficient.", "Spin–orbit coupling, which is left out, narrows the least direct gap by 0.19 eV, and may move the onsets by as much."]}, "run_times": {"this_property": ["HSE06 single point with band energies (12 atoms, 36 k-points, bands at 5 k-points): 16 s on 16 vCPUs (Intel Xeon).", "r²SCAN+rVV10 single point with independent-particle optics (12 atoms, 60 k-points, 102 bands, k·p interpolation between the k-points): 87 s on 4 vCPUs (Intel Xeon).", "r²SCAN+rVV10 single point with independent-particle optics (12 atoms, 60 k-points, 1 k-point for the optics, 26 empty bands): 33 s on 4 vCPUs (Intel Xeon).", "Together these used 12 vCPU-minutes."]}}